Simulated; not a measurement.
{"formula": "Ba2UO3N", "space_group": "Immm", "property": "refractive index and optical absorption", "method": {"name": "r²SCAN by independent particles, moved to HSE06's gap, without excitons, local fields, phonons or spin–orbit coupling", "program": "dft", "known_error": "We have no test on magnets, and in our tests on 54 other crystals with direct gaps over 1.2 eV, it missed the refractive index measured below the gap by 3% on average."}, "notes": ["Spin–orbit coupling, which is left out, splits a partly filled f shell, and may change the gap and this spectrum markedly.", "The onsets share the error of HSE06's gap. We have no test on such magnets, and in our tests on four magnetic dioxides of actinides HSE06 missed the measured gap by 0.3 eV on average.", "The remaining notes are on the crystal's structure and ground state.", "A partly filled 5f shell has several states in r²SCAN, and a calculation can end in one that is up to 0.1 eV per atom above the lowest, with another gap and another ranking of the magnetic orders.", "The ground state's moments on uranium are the spins alone, without the orbital moments that spin–orbit coupling brings. The real moments on uranium, and their order, may be quite different, or they may vanish.", "r²SCAN puts the filled 5f levels of uranium too high and the empty ones too low, so the real gap may be much wider than r²SCAN's, as it was by 1.5 to 2 eV in our tests of three dioxides.", "With spin–orbit coupling a gap in r²SCAN is usually too narrow, so it needn't be nearer the real one than the gap without.", "r²SCAN can choose the wrong magnetic order, or give one to a crystal that really has none."], "caution": "Some of these results are doubtful; see the notes after them.", "values": {"refractive_index_at_long_wavelengths": 2.09, "electronic_permittivity": 4.36, "refractive_index_at_589_nm": 2.14, "refractive_index_at_589_nm_by_polarisation": {"along a": 2.27, "along b": 2.05, "along c": 2.1}, "birefringence_at_long_wavelengths": 0.196, "birefringence_at_589_nm": 0.221, "abbe_number": 29, "onset_of_direct_absorption_at_1_per_μm_eV": 3.69, "onset_above_band_gap_eV": 0.52, "onset_of_direct_absorption_at_10_per_μm_eV": 5.09, "direct_absorption_at_589_nm_per_μm": 0, "efficiency_of_an_ideal_solar_cell_0.5_μm_thick_by_direct_absorption_percent": 0.7}, "structure": {"cell": {"a": 4.31, "b": 4.426, "c": 13.584}, "sites": [["Ba", "4i", 0, 0, 0.353], ["U", "2a", 0, 0, 0], ["O", "2d", 0.5, 0, 0.5], ["O", "4i", 0, 0, 0.1616], ["N", "2b", 0, 0.5, 0.5]], "relaxed_in": "r²SCAN", "starting_structure": "a calculated one, made by putting other elements into a structure from the Materials Project or the Crystallography Open Database and relaxing it with the learned potential PET-OMat"}, "ground_state": {"method": "r²SCAN", "program": "dft", "energy_above_hull_meV_per_atom": 0, "magnetic_order": "antiferromagnetic"}, "notes_on_the_results": {"notes": ["Every transition is moved up by 1.77 eV, which makes the least direct gap 3.18 eV, as in HSE06. That is also its band gap.", "The transition across r²SCAN's least direct gap is forbidden or nearly so: its Kane energy 2|p|²/m is under 0.01 eV. The first transition at that point whose mean Kane energy is 1 eV or more lies 1.98 eV higher.", "Direct absorption that is under 1 per μm, but can still matter in a thick piece, begins at the least direct gap of 3.18 eV.", "Some polarisation reaches 1 per μm at 3.56 eV, and each has done so by 3.72 eV. But they don't all reach it at once until 4.54 eV. By axis, it is first reached at 3.71 eV along a, 3.58 eV along b and 3.68 eV along c.", "Up to 10 eV, the mean ε₂, smoothed by 0.1 eV, has peaks of 4.1 at 5.6 eV, 5.6 at 7.1 eV and 6.1 at 8.4 eV.", "Sunlight (AM1.5G) offers 1.1 mA/cm² above the band gap of 3.18 eV, of which a film 500 nm thick on a mirror, with no reflection at its front, absorbs 0.3. With only the radiative loss of a perfect absorber with that gap, a film's efficiency would be 0.7%. That is as uncertain as the absorption near the edge.", "The shift exceeds the gap that it corrects, so the strength of the absorption near the edge is uncertain. Where that absorption is strong, the index is uncertain too, even at long wavelengths. In a magnet one shift for all transitions is crude, and those within an ion's own shell, which colour many such crystals, are missing. With uranium, spin–orbit coupling could lower the edge by anything from almost nothing to about 1.2 eV, and no value from this spectrum is corrected for that. If p, d or f levels of uranium form a band edge, spin–orbit coupling mixes them, which can brighten a weak or forbidden transition, though not one that parity forbids, and can shrink the spread between polarisations. r²SCAN misplaces the f levels of uranium, so the transitions from or to them are unreliable."]}, "run_times": {"this_property": ["HSE06 single point with band energies, 2 runs (14 atoms, 32 k-points, bands at 2 k-points, spin-polarised): 2.2 to 2.3 min each on 16 vCPUs (AMD EPYC).", "PBEsol+U single point, 2 runs (14 atoms, 20 k-points, spin-polarised): 9 to 22 s each on 4 vCPUs.", "PBEsol+U search for the lowest filling of the orbitals (14 atoms, 20 k-points, spin-polarised, light settings): 11 s on 4 vCPUs (AMD EPYC).", "r²SCAN single point with independent-particle optics, 2 runs (14 atoms, 144 k-points, spin-polarised): 19 s (1 k-point for the optics, 64 empty bands) and 11 min (96 empty bands, k·p interpolation between the k-points) on 16 vCPUs (AMD EPYC).", "Together these used 4.2 vCPU-hours."]}}